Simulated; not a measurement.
{"formula": "CsBaPuBr6", "space_group": "P-31c", "property": "Bader charges", "method": {"name": "r²SCAN+U (U = 1 eV on Pu), with Bader's analysis of the density", "program": "our DFT code", "known_error": "In our tests on over 100 crystals, our DFT code's and VASP's mean charges of an element differed by 0.01 e in the median, and by about 0.3 e at most, in perchlorates, where our DFT code's match a calculation with all the electrons."}, "notes": ["A Bader charge is not an oxidation state: in a salt it's usually smaller, and in an alloy it also counts how the atoms share the space.", "Our own script averages the atoms' charges, and gives any maximum of the density on a bond between two like atoms of a non-metal or metalloid to those atoms.", "The values leave out spin–orbit coupling.", "The remaining notes are on the crystal's structure and ground state.", "With spin–orbit coupling a gap in r²SCAN+U is usually too narrow, so it needn't be nearer the real one than the gap without.", "r²SCAN+U can choose the wrong magnetic order, or give one to a crystal that really has none."], "caution": "The crystal's structure or ground state is in some doubt; see the notes after the results.", "structure": {"cell": {"a": 8.125, "c": 14.764}, "sites": [["Cs", "2b", 0, 0, 0], ["Ba", "2c", "1/3", "2/3", 0.25], ["Pu", "2d", "2/3", "1/3", 0.25], ["Br", "12i", 0.0305, 0.3881, 0.6372]], "relaxed_in": "r²SCAN+U (U = 1 eV on Pu)", "starting_structure": "a calculated one from the Alexandria database"}, "values": {"mean_charges_e": {"Cs": 0.88, "Ba": 1.58, "Pu": 1.96, "Br": -0.74}, "mean_basin_volumes_Å3": {"Cs": 41.5, "Ba": 29.2, "Pu": 21.6, "Br": 45.3}}, "ground_state": {"method": "r²SCAN+U", "program": "our DFT code", "energy_above_hull_meV_per_atom": 50, "magnetic_order": "ferromagnetic", "kind_of_order_is_decided_in_this_method": false}, "notes_on_the_results": {"notes": ["The basins leave out 14% of the cell, where the density is under 0.001 electrons per bohr³.", "The remaining notes are on the crystal's structure and ground state.", "The ground state's moments on plutonium are the spins alone, without the orbital moments that spin–orbit coupling brings. The real moments on plutonium, and their order, may be quite different, or they may vanish.", "The magnetic order is undecided, since the lowest states are too close to rank with confidence. The spins lie 8.1 Å or more apart and hardly couple, so they would be paramagnetic at all but the lowest temperatures.", "An order of the f orbitals strains the crystal by up to 0.3% and shifts atoms by up to 0.03 Å, which is averaged out in the structure that is given."]}, "run_times": {"this_property": ["Our DFT code, r²SCAN+U single point with Bader charges (18 atoms, 48 k-points, spin-polarised): 1.8 min on 16 vCPUs (Intel Xeon)."]}}